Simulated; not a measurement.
{"material": "amorphous SiO₂/largely crystalline HfO₂ with an oxide layer of 75% Al and 25% Nb", "family": "dipole layers between amorphous silica and largely crystalline hafnia", "design": {"dopant": "Nb", "codopant": "Al", "share": 75}, "added_cations_1e14_per_cm2": {"Al": 5.44, "Nb": 1.81}, "method": "Learned potentials made this structure. NEP89 quenched the two films, and PET-MAD relaxed them, and then, with every mass set to 25 u, melted the middle of the stack at 5000 K, held it at 3200 K for 4.5 ps, cooled it to 1400 K in 9 ps and then to 100 K, and relaxed it. r²SCAN at 500 eV (PAW, Γ point, dipole correction) then relaxed it for up to 12 steps, towards 0.12 eV/Å. Atoms tagged 0 stayed where the potentials put them, and those tagged 2 moved as one body. The undoped stacks' and crystalline oxides' values were calculated beforehand in the DFT code, with the same PAW files. A threshold shift is the vacuum step of a blank, which is the same stack with a layer of HfO₂, less this stack's.", "check_against_measurements": "This method missed its check: for six elements, differences between mean shifts were 0.32 V off, where 0.25 was allowed and predicting no change gives 0.44. That supports a large change's direction, and not its size. The other quantities are unchecked. Measured with Al alone, in other stacks: +40 mV for each 10¹⁴/cm² (Suarez-Segovia et al., IEEE Electron Device Letters), and +0.12 V for 0.56 nm of its oxide (Zheng et al., IEEE Transactions on Electron Devices, 2022). No measured shift was compared for Nb.", "limits": "There is no silicon channel, gate metal or fixed charge, and the layer was put at the interface by hand. The potentials have no explicit long-range electrostatics. PET-MAD's energies favour large dipoles more than r²SCAN's do, so it probably exaggerates differences between layers. The slab's free faces can set its gap. The melt's height is fixed by an assumed volume for each oxide, which the added thickness mostly repeats.", "note": "This is one small glass. Its step scatters from glass to glass by 0.6 to 1.2 V, depending on the layer, so only the mean of many is a prediction. A state's shares are as the DFT code divides it among the atoms, and another division would give other shares.", "zero_of_the_shifts": "The blank only adds HfO₂ to HfO₂, which should shift nothing, yet its vacuum step lies 0.26 ± 0.05 V from that of the stack with no layer, for an unknown cause. So the zero of these shifts is unsure by about that much, and those from the blank were mostly more negative than the measured ones.", "threshold_shift_of_all_cells_V": {"mean": 0.291, "standard_error": 0.074, "cells": 128, "mean_from_the_stack_with_no_layer": 0.556}, "r2SCAN": {"vacuum_step_hafnia_less_silica_eV": -1.065, "slab_gap_eV": 3.53, "highest_filled_state_shares": {"O": 0.95, "Si": 0.0, "Hf": 0.05, "Nb": 0.0, "Al": 0.0}, "lowest_empty_state_shares": {"O": 0.33, "Si": 0.0, "Hf": 0.03, "Nb": 0.62, "Al": 0.01}, "threshold_shift_V": 0.268, "largest_force_left_eV_per_angstrom": 0.079, "dopants": {"Al": {"effective_coordination_number": 3.97, "oxygen_bond_angstrom": 1.779, "share_of_its_oxygens_on_Si": 0.43, "share_of_its_oxygens_on_Hf": 0.48}, "Nb": {"effective_coordination_number": 4.45, "oxygen_bond_angstrom": 1.903, "share_of_its_oxygens_on_Si": 0.2, "share_of_its_oxygens_on_Hf": 0.5}}, "Si_O_Si_bridges": 42, "oxygens_on_one_Si": 12, "O_O_bonds": 0}, "structure_from_the_learned_potentials": {"cell_angstrom": [10.5, 10.5, 29.0], "elements": "O Si O O Si O O O Si O O O Si Si O O Si O O Si Si Si O O O O O O O Si Si O O Si O Si Si O Si O O O O O O O Si O O Si O Si O Si O Si O O O Si O O O Si O O Si Si O O O O O O Hf O O Hf O Hf O Hf O O Hf O O O O O O Hf O O Hf Hf O O Hf O Hf O O O O O O Hf Hf Hf O Hf O Hf Hf O Hf O O O O Hf O O O Hf Hf O O Hf O O O Hf O O Hf O O O Hf O O O Nb O O Al O O Al O O O O O Nb O O Al O Al O Al Al O", "tags": "1110100111100111100000000110110111001101000010001111101001101001000010112221222212112121221121211111221121111122211211221122122112221211122212211111111111111111111111", "positions_angstrom": [[0.558, 9.302, 11.619], [10.197, 0.147, 11.397], [5.988, 6.204, 9.264], [5.727, 4.44, 7.486], [4.09, 7.703, 11.811], [9.86, 3.636, 6.086], [4.069, 10.345, 7.825], [8.879, 7.839, 10.886], [0.156, 4.243, 14.391], [7.056, 4.017, 9.945], [5.054, 6.453, 12.124], [3.89, 1.062, 5.483], [5.192, 7.603, 6.271], [5.9, 1.583, 11.272], [0.947, 4.628, 10.047], [3.169, 5.785, 9.326], [1.552, 6.006, 9.457], [2.062, 2.992, 5.835], [9.553, 6.292, 6.244], [6.739, 4.906, 8.644], [4.602, 10.347, 6.28], [10.162, 10.208, 6.712], [0.714, 2.523, 8.023], [4.682, 3.587, 5.398], [3.867, 2.398, 7.741], [5.504, 10.134, 14.736], [1.884, 3.018, 11.742], [0.279, 1.008, 5.915], [8.884, 2.296, 9.142], [8.672, 8.836, 9.57], [3.622, 2.554, 6.122], [0.955, 7.058, 10.549], [4.618, 2.541, 11.654], [6.88, 10.408, 13.839], [6.201, 0.14, 6.447], [4.479, 6.776, 9.114], [10.396, 7.801, 11.551], [0.489, 1.239, 10.45], [4.22, 1.172, 8.767], [3.11, 1.252, 10.032], [7.399, 4.626, 5.51], [4.439, 8.884, 5.573], [8.222, 4.952, 7.958], [5.248, 6.187, 5.476], [5.602, 1.165, 9.691], [1.017, 6.368, 7.952], [5.783, 4.693, 5.894], [9.318, 7.638, 8.58], [0.459, 4.783, 12.876], [0.573, 3.981, 11.475], [2.954, 1.112, 12.996], [3.085, 1.987, 11.495], [9.914, 0.898, 12.745], [8.778, 4.847, 6.411], [5.936, 0.571, 12.594], [7.301, 9.563, 6.95], [8.658, 9.953, 6.171], [10.111, 7.343, 13.069], [2.643, 7.383, 12.646], [10.303, 7.266, 7.336], [7.408, 2.095, 11.414], [10.142, 0.188, 8.266], [4.367, 7.405, 7.641], [8.256, 3.042, 10.425], [7.586, 9.566, 8.553], [0.325, 8.695, 6.682], [10.347, 1.604, 9.034], [0.586, 2.57, 6.407], [9.517, 3.549, 11.282], [6.732, 8.081, 6.548], [8.933, 10.213, 10.466], [4.135, 7.91, 10.2], [8.796, 9.466, 21.587], [5.296, 6.743, 21.786], [1.797, 8.217, 23.172], [2.997, 9.606, 14.831], [3.538, 1.821, 23.596], [0.043, 0.381, 22.066], [5.289, 4.214, 21.59], [0.043, 5.63, 22.073], [0.659, 0.62, 15.091], [5.298, 8.216, 23.177], [3.509, 4.987, 19.839], [0.01, 8.412, 18.3], [7.044, 0.379, 22.073], [7.078, 5.574, 19.964], [7.042, 1.819, 23.601], [8.816, 5.87, 17.885], [0.046, 9.512, 23.539], [1.794, 6.742, 21.784], [6.5, 7.532, 16.306], [8.854, 4.567, 19.49], [1.793, 1.493, 21.78], [7.892, 0.845, 14.614], [8.79, 2.966, 23.177], [1.559, 9.409, 19.358], [3.575, 0.038, 19.747], [2.549, 7.759, 19.346], [3.492, 1.25, 17.938], [7.488, 3.046, 19.272], [1.791, 2.965, 23.173], [7.049, 9.512, 23.549], [5.022, 10.202, 17.54], [9.596, 3.069, 14.548], [3.546, 7.073, 23.596], [1.082, 8.039, 15.587], [4.94, 2.382, 18.566], [5.6, 3.955, 19.449], [0.041, 6.695, 17.014], [3.55, 6.419, 18.29], [0.043, 1.818, 23.597], [3.544, 5.63, 22.071], [8.795, 6.743, 21.785], [5.602, 9.63, 19.394], [1.56, 4.138, 19.428], [8.793, 1.496, 21.784], [8.557, 7.479, 14.308], [8.938, 0.358, 17.662], [3.548, 9.515, 23.548], [0.047, 7.07, 23.6], [0.065, 5.45, 20.049], [8.867, 1.334, 19.317], [5.301, 9.463, 21.591], [5.294, 1.492, 21.787], [5.149, 7.741, 18.77], [8.797, 8.216, 23.174], [7.043, 5.628, 22.074], [10.121, 3.024, 19.183], [7.518, 8.639, 18.674], [3.543, 0.379, 22.07], [7.034, 4.261, 23.551], [1.8, 9.464, 21.586], [7.584, 8.999, 13.526], [5.29, 2.967, 23.176], [7.059, 0.41, 19.962], [0.028, 0.277, 19.969], [4.976, 8.686, 16.163], [8.785, 4.215, 21.593], [7.048, 7.069, 23.602], [1.791, 4.214, 21.59], [6.926, 6.788, 18.099], [0.036, 4.261, 23.547], [3.539, 4.264, 23.548], [3.481, 4.517, 17.04], [2.65, 7.356, 14.524], [4.915, 4.526, 14.44], [9.049, 8.086, 16.226], [4.136, 10.289, 13.542], [10.288, 5.502, 15.362], [2.156, 2.465, 18.632], [1.512, 9.741, 15.884], [2.452, 5.585, 14.81], [5.501, 5.335, 18.014], [3.389, 7.527, 16.596], [1.481, 5.626, 17.944], [4.35, 9.186, 12.295], [3.444, 3.962, 15.394], [1.582, 3.316, 14.663], [2.018, 10.216, 17.492], [9.521, 1.359, 14.349], [7.298, 6.089, 13.986], [5.6, 6.03, 13.717], [3.341, 1.931, 15.739], [2.028, 1.599, 14.528], [8.945, 9.128, 17.718], [4.593, 7.383, 14.472]]}, "structure_after_r2SCAN": {"cell_angstrom": [10.5, 10.5, 29.0], "elements": "O Si O O Si O O O Si O O O Si Si O O Si O O Si Si Si O O O O O O O Si Si O O Si O Si Si O Si O O O O O O O Si O O Si O Si O Si O Si O O O Si O O O Si O O Si Si O O O O O O Hf O O Hf O Hf O Hf O O Hf O O O O O O Hf O O Hf Hf O O Hf O Hf O O O O O O Hf Hf Hf O Hf O Hf Hf O Hf O O O O Hf O O O Hf Hf O O Hf O O O Hf O O Hf O O O Hf O O O Nb O O Al O O Al O O O O O Nb O O Al O Al O Al Al O", "tags": "1110100111100111100000000110110111001101000010001111101001101001000010112221222212112121221121211111221121111122211211221122122112221211122212211111111111111111111111", "positions_angstrom": [[0.582, 9.298, 11.546], [10.204, 0.135, 11.383], [5.992, 6.209, 9.249], [5.727, 4.44, 7.486], [4.208, 7.791, 11.729], [9.86, 3.636, 6.086], [4.069, 10.345, 7.825], [8.888, 7.836, 10.886], [0.336, 4.261, 14.325], [7.064, 4.027, 9.947], [5.152, 6.515, 11.99], [3.89, 1.062, 5.483], [5.192, 7.603, 6.271], [5.915, 1.648, 11.246], [0.968, 4.599, 9.988], [3.177, 5.794, 9.343], [1.557, 6.003, 9.452], [2.062, 2.992, 5.835], [9.553, 6.292, 6.244], [6.739, 4.906, 8.644], [4.602, 10.347, 6.28], [10.162, 10.208, 6.712], [0.714, 2.523, 8.023], [4.682, 3.587, 5.398], [3.867, 2.398, 7.741], [5.637, 10.164, 14.711], [1.897, 3.005, 11.708], [0.279, 1.008, 5.915], [8.888, 2.303, 9.133], [8.671, 8.831, 9.571], [3.622, 2.554, 6.122], [0.953, 7.016, 10.569], [4.629, 2.619, 11.574], [6.978, 10.545, 13.833], [6.201, 0.14, 6.447], [4.479, 6.776, 9.114], [10.408, 7.802, 11.548], [0.484, 1.245, 10.45], [4.22, 1.172, 8.767], [3.115, 1.235, 10.016], [7.399, 4.626, 5.51], [4.439, 8.884, 5.573], [8.222, 4.952, 7.958], [5.248, 6.187, 5.476], [5.611, 1.185, 9.68], [1.017, 6.368, 7.952], [5.783, 4.693, 5.894], [9.318, 7.638, 8.58], [0.543, 4.829, 12.807], [0.605, 3.987, 11.431], [3.048, 1.124, 12.929], [3.114, 2.0, 11.458], [9.934, 0.853, 12.75], [8.778, 4.847, 6.411], [5.949, 0.719, 12.64], [7.301, 9.563, 6.95], [8.658, 9.953, 6.171], [10.149, 7.413, 13.089], [2.779, 7.492, 12.562], [10.303, 7.266, 7.336], [7.438, 2.108, 11.395], [10.142, 0.188, 8.266], [4.367, 7.405, 7.641], [8.28, 3.064, 10.415], [7.586, 9.566, 8.553], [0.325, 8.695, 6.682], [10.347, 1.604, 9.034], [0.586, 2.57, 6.407], [9.543, 3.568, 11.27], [6.732, 8.081, 6.548], [8.932, 10.212, 10.461], [4.151, 7.978, 10.124], [9.07, 9.524, 21.414], [5.57, 6.801, 21.613], [2.071, 8.275, 22.999], [3.148, 9.643, 14.725], [3.812, 1.879, 23.423], [0.317, 0.438, 21.893], [5.563, 4.271, 21.416], [0.317, 5.687, 21.9], [0.809, 0.657, 15.039], [5.572, 8.274, 23.004], [3.789, 5.036, 19.677], [0.306, 8.452, 18.222], [7.318, 0.437, 21.9], [7.347, 5.669, 19.779], [7.316, 1.876, 23.428], [9.07, 5.903, 17.711], [0.32, 9.57, 23.366], [2.068, 6.8, 21.611], [6.826, 7.635, 16.043], [9.11, 4.626, 19.327], [2.067, 1.551, 21.607], [7.972, 0.985, 14.63], [9.064, 3.023, 23.004], [1.859, 9.463, 19.228], [3.858, 0.116, 19.595], [2.906, 7.838, 19.225], [3.764, 1.33, 17.755], [7.741, 3.113, 19.139], [2.065, 3.023, 23.0], [7.323, 9.57, 23.376], [5.306, 10.333, 17.393], [9.776, 3.09, 14.506], [3.82, 7.131, 23.423], [1.28, 8.081, 15.502], [5.191, 2.48, 18.398], [5.864, 4.031, 19.283], [0.306, 6.734, 16.897], [3.8, 6.454, 18.132], [0.317, 1.876, 23.424], [3.818, 5.688, 21.898], [9.069, 6.801, 21.612], [5.865, 9.71, 19.221], [1.82, 4.178, 19.274], [9.067, 1.554, 21.611], [8.568, 7.615, 14.296], [9.208, 0.39, 17.525], [3.822, 9.573, 23.374], [0.321, 7.128, 23.427], [0.322, 5.506, 19.876], [9.144, 1.409, 19.153], [5.575, 9.521, 21.418], [5.568, 1.55, 21.614], [5.401, 7.899, 18.303], [9.071, 8.274, 23.001], [7.317, 5.686, 21.901], [10.384, 3.095, 18.982], [7.784, 8.648, 18.578], [3.817, 0.437, 21.897], [7.308, 4.319, 23.378], [2.074, 9.522, 21.413], [7.712, 9.169, 13.446], [5.564, 3.025, 23.002], [7.325, 0.47, 19.78], [0.296, 0.346, 19.803], [5.186, 8.692, 16.132], [9.059, 4.273, 21.42], [7.322, 7.127, 23.428], [2.065, 4.272, 21.417], [7.22, 6.846, 17.862], [0.31, 4.319, 23.374], [3.813, 4.322, 23.374], [3.75, 4.547, 16.872], [2.837, 7.407, 14.436], [5.119, 4.572, 14.266], [9.296, 8.142, 16.185], [4.3, 10.339, 13.478], [10.552, 5.486, 15.336], [2.417, 2.505, 18.503], [1.696, 9.778, 15.794], [2.656, 5.616, 14.664], [5.765, 5.432, 17.854], [3.565, 7.543, 16.448], [1.78, 5.696, 17.82], [4.555, 9.258, 12.206], [3.658, 4.01, 15.22], [1.763, 3.353, 14.558], [2.298, 10.26, 17.363], [9.639, 1.384, 14.353], [7.447, 6.166, 13.8], [5.752, 6.093, 13.559], [3.526, 1.967, 15.612], [2.169, 1.636, 14.464], [9.238, 9.165, 17.675], [4.787, 7.444, 14.371]]}, "run_times": ["melt and quench of 2 cells with the learned potential PET-MAD, 64 runs (166 atoms): 2,433 to 7,485 s each on 4 vCPUs (AMD EPYC, Intel Xeon).", "r²SCAN relaxation, 128 runs (166 atoms): 93 to 1,123 s each on 16 vCPUs (AMD EPYC, Intel Xeon).", "HSE06 single point, 4 runs (166 atoms): 483 to 681 s each on 16 vCPUs (AMD EPYC)."]}